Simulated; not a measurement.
{"formula": "LaGa2Al6", "space_group": "P4/mmm", "property": "Bader charges", "method": {"name": "r²SCAN, with Bader's analysis of the density", "program": "our DFT code", "known_error": "In our tests on over 100 crystals, our DFT code's and VASP's mean charges of an element differed by 0.01 e in the median, and by about 0.3 e at most, in perchlorates, where our DFT code's match a calculation with all the electrons."}, "notes": ["Sites are numbered by element in the order of the structure's list, and are given only where an element's atoms differ by 0.05 e or more.", "A Bader charge is not an oxidation state: in a salt it's usually smaller, and in an alloy it also counts how the atoms share the space.", "Our own script averages the atoms' charges, and gives any maximum of the density on a bond between two like atoms of a non-metal or metalloid to those atoms.", "Electrons between the atoms, as in an electride, count as an atom's unless the density has a maximum there."], "structure": {"cell": {"a": 4.149, "c": 9.641}, "sites": [["La", "1a", 0, 0, 0], ["Ga", "2h", 0.5, 0.5, 0.1298], ["Al", "1b", 0, 0, 0.5], ["Al", "1d", 0.5, 0.5, 0.5], ["Al", "4i", 0, 0.5, 0.2972]], "relaxed_in": "r²SCAN", "starting_structure": "a calculated one from the Alexandria database"}, "values": {"mean_charges_e": {"La": 1.35, "Ga": -1.63, "Al": 0.32}, "charges_of_unlike_sites_e": {"Al1": 0.07, "Al2": 0.03, "Al3": 0.45}, "mean_basin_volumes_Å3": {"La": 22.6, "Ga": 24.9, "Al": 15.6}}, "ground_state": {"method": "r²SCAN", "program": "our DFT code", "energy_above_hull_meV_per_atom": 59, "magnetic_order": "none"}, "run_times": {"this_property": ["Our DFT code, r²SCAN single point with Bader charges (9 atoms, 576 k-points): 21 s on 4 vCPUs (AMD EPYC)."]}}